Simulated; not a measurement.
{"formula": "Sr13Al6Si8O", "space_group": "C2/m", "property": "surface energy and work function", "of": {"face": "(0 0 1)", "termination": "half a plane of SrO, with Si at 0.50 Å beneath it as cut"}, "method": {"name": "r²SCAN on a slab", "program": "dft", "known_error": "In our r²SCAN tests, work functions were 0.2 eV too low on average and up to 0.7 (37 faces of 16 crystals), and five elements' mean surface energies within 21% of measurement; compounds' are untested."}, "notes": ["The surface stress is rough: in our test on one face of a metal, it went from 0.8 to 1.9 N/m with the mesh and the thickness.", "The cut leaves half of one plane on each side, and a face that ends in a whole plane can have very different values.", "The slab is bare and stoichiometric. A learned potential (PET-OMat) chose its cut and starting positions, from which r²SCAN relaxed it. A reconstruction may have been missed, and no other thickness was tried."], "structure": {"cell": {"a": 22.861, "b": 4.833, "c": 17.538, "beta": 125.25}, "sites": [["Sr", "2a", 0, 0, 0], ["Sr", "4i", 0.3056, 0, 0.3523], ["Sr", "4i", 0.3061, 0, 0.1089], ["Sr", "4i", 0.3154, 0, 0.609], ["Sr", "4i", 0.3475, 0, 0.8843], ["Sr", "4i", 0.4974, 0, 0.1402], ["Sr", "4i", 0.4984, 0, 0.3797], ["Al", "4i", 0.0658, 0, 0.3092], ["Al", "4i", 0.0692, 0, 0.5523], ["Al", "4i", 0.0726, 0, 0.7948], ["Si", "4i", 0.13, 0, 0.2338], ["Si", "4i", 0.1325, 0, 0.965], ["Si", "4i", 0.1386, 0, 0.4834], ["Si", "4i", 0.1443, 0, 0.7282], ["O", "2b", 0, 0.5, 0]], "relaxed_in": "r²SCAN", "starting_structure": "a calculated one from the Materials Project", "slab": {"atoms": 56, "thickness_A": 14.3, "surface_cell": {"a": 4.83, "b": 22.86, "gamma": 90.0}}}, "values": {"surface_energy_J_per_m2": 0.82, "work_function_eV": 2.94, "tensile_surface_stress_averaged_over_directions_N_per_m": 0.7, "outer_atoms_move_out_from_slab_middle_A": {"O": -0.37, "Sr": 0.11}}, "ground_state": {"method": "r²SCAN", "program": "dft", "energy_above_hull_meV_per_atom": 5, "magnetic_order": "none"}, "notes_on_the_results": {"notes": ["The cut breaks 14.5 Sr–Si (3.25 to 3.42 Å), 10.9 Sr–Sr (3.47 to 3.96 Å) and 3.6 Sr–O (2.49 to 2.85 Å) bonds per nm², for the two new faces together.", "Another cut of this face gives 0.84 J/m², as the mean of its two sides."]}, "run_times": {"this_property": ["The learned potential PET-OMat, first guess at the structure, which DFT may not use (28 atoms): 9 s on 4 vCPUs (AMD EPYC).", "The learned potential PET-OMat, screening and relaxations of candidate slabs, 5 runs: from 11 s (at most 112 atoms) to 8.2 min (at most 112 atoms, 14 faces) on 16 vCPUs (AMD EPYC), summing to 13 min.", "r²SCAN relaxation in a fixed cell, 4 runs (cell with vacuum): from 71 s (28 atoms, 32 k-points, 5 steps) to 3.1 min (140 atoms, 6 k-points, 6 steps) on 16 vCPUs (AMD EPYC), summing to 7.0 min.", "r²SCAN single point, 8 runs: from 70 s (28 atoms, 60 k-points, cell with vacuum) to 2.9 min (140 atoms, 12 k-points, cell with vacuum) on 16 vCPUs (AMD EPYC), summing to 16 min.", "Together these used 9.6 vCPU-hours.", "These runs were for 4 cuts of its faces together."]}}